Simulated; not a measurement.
{"formula": "GdYZr2Sb2", "space_group": "I4mm", "property": "electric field gradients and quadrupole couplings", "method": {"name": "r²SCAN+rVV10", "program": "dft", "known_error": "In our tests on 74 crystals, none a known magnet or with a U, 83 quadrupole couplings lay typically 10% from the measured ones, but small ones can be far off, and in four salts with nearly degenerate d orbitals Fe's Mössbauer splittings were mostly 1.6 to 3 times too large."}, "notes": ["The gradients are for atoms at rest. Vzz is the tensor's principal value of largest size. A coupling is the size of eQVzz/h, for the isotope's tabulated quadrupole moment Q (Stone, IAEA, INDC(NDS)-0833, 2021). A site's number counts its element's sites in the structure's order.", "Spin–orbit coupling is left out, which can move the gradients at and beside Gd and Sb. In our tests it moved some heavy elements' by next to nothing, and Bi's in Bi₂Se₃ by over half.", "The gradient at Gd is less sure than the known error says: in our tests on three metals, Gd's was 0.4 to 1.6 times the measured one.", "The gradients are those of the magnetic state, whose order, uneven filling of the orbitals or slight distortion can give a site a gradient or an asymmetry that the structure's symmetry forbids. Where it makes a site's atoms differ, the largest is given. An NQR line leaves out the hyperfine field of that order, which would split it."], "caution": "Some of these results are doubtful; see the notes after them.", "values": {"sites": {"Gd": {"Vzz_1e21_V_per_m2": -7.47, "asymmetry": 0.0, "isotope": "155Gd", "quadrupole_coupling_size_MHz": 229, "highest_NQR_line_MHz": 115}, "Y": {"Vzz_1e21_V_per_m2": -3.94, "asymmetry": 0.0}, "Zr": {"Vzz_1e21_V_per_m2": -1.18, "asymmetry": 0.21, "isotope": "91Zr", "quadrupole_coupling_size_MHz": 5.02, "highest_NQR_line_MHz": 1.49}, "Sb1": {"Vzz_1e21_V_per_m2": 3.38, "asymmetry": 0.0, "Vzz_axis": "along c (towards a neighbouring Y)", "isotope": "121Sb", "quadrupole_coupling_size_MHz": 44.4, "highest_NQR_line_MHz": 13.3}, "Sb2": {"Vzz_1e21_V_per_m2": 1.26, "asymmetry": 0.0, "Vzz_axis": "along c (towards a neighbouring Gd)", "isotope": "121Sb", "quadrupole_coupling_size_MHz": 16.6, "highest_NQR_line_MHz": 4.97}}}, "structure": {"cell": {"a": 4.263, "c": 16.744}, "sites": [["Gd", "2a", 0, 0, 0], ["Y", "2a", 0, 0, 0.3558], ["Zr", "4b", 0, 0.5, 0.1785], ["Sb", "2a", 0, 0, 0.5478], ["Sb", "2a", 0, 0, 0.8091]], "relaxed_in": "r²SCAN+rVV10", "starting_structure": "a calculated one from the Open Quantum Materials Database"}, "ground_state": {"method": "r²SCAN+rVV10", "program": "dft", "energy_above_hull_meV_per_atom": 8, "magnetic_order": "antiferromagnetic", "kind_of_order_is_decided_in_this_method": false}, "notes_on_the_results": {"notes": ["By Löwdin's projections, Sb1's p orbital along the axis of Vzz holds 1.27 electrons, and the two across it 1.27 each on average; Sb2's p orbital along the axis of Vzz holds 1.28 electrons, and the two across it 1.28 each on average. These counts move charge from anions to cations, so they compare only between sites with like neighbours, and to about 0.03 electron. In our tests an imbalance of under 0.2 electron followed the gradient poorly.", "At Gd, Y and Zr, a coarser mesh of k-points may change the gradient by up to a quarter, or by 0.04 × 10²¹ V/m² where it is small.", "The remaining notes are on the crystal's structure and ground state.", "The magnetic order is undecided, since the lowest states are too close to rank with confidence.", "r²SCAN+rVV10 can choose the wrong magnetic order in a metal."]}, "run_times": {"this_property": ["r²SCAN+rVV10 single point with electric field gradients, 2 runs (12 atoms, spin-polarised): 22 s (288 k-points) and 32 s (676 k-points) on 16 vCPUs (AMD EPYC).", "r²SCAN+rVV10 single point (12 atoms, 288 k-points, spin-polarised): 50 s on 16 vCPUs (Intel Xeon).", "Together these used 28 vCPU-minutes."]}}